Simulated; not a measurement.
{"formula": "Bi3B5O12", "space_group": "Pnma", "property": "point defect", "of": {"defect": "Si on B's site", "site": ["B", "4c", 0.2043, 0.25, 0.9888]}, "method": {"name": "HSE06 supercell at one k-point, with the atoms held where r²SCAN+rVV10 left them after a search in PBEsol, and corrected for its size", "program": "VASP 6.6.1, with our DFT code for the band gap and the permittivities, and pydefect 0.10.1 for the correction"}, "notes": ["Only the nearest neighbours are listed, so longer bonds may be left out.", "In such a compound of Bi, HSE06's gap may be too wide as well as too narrow, and the levels' depths err with it.", "The remaining notes are on the crystal's structure and ground state.", "Without spin–orbit coupling, a wide gap in r²SCAN+rVV10 of an oxide of Bi is typically within about 10% of the measured edge of absorption.", "With spin–orbit coupling a gap in r²SCAN+rVV10 is usually too narrow, so it needn't be nearer the real one than the gap without."], "caution": "The crystal's structure or ground state is in some doubt; see the notes after the results.", "values": {"host_band_gap_eV": 4.7, "stable_charges": [1, -1], "transition_levels": [{"charges": "+1/-1", "above_valence_band_eV": 3.95, "below_conduction_band_eV": 0.75}]}, "structure": {"cell": {"a": 6.524, "b": 7.714, "c": 18.446}, "sites": [["Bi", "4c", 0.0374, 0.25, 0.1857], ["Bi", "8d", 0.0136, 0.5149, 0.5968], ["B", "4c", 0.2043, 0.25, 0.9888], ["B", "4c", 0.3315, 0.25, 0.4812], ["B", "4c", 0.4352, 0.25, 0.6109], ["B", "8d", 0.1285, 0.5954, 0.2313], ["O", "4c", 0.0291, 0.25, 0.0405], ["O", "4c", 0.1378, 0.25, 0.9141], ["O", "4c", 0.1849, 0.25, 0.4265], ["O", "4c", 0.276, 0.25, 0.5532], ["O", "4c", 0.3399, 0.25, 0.1476], ["O", "4c", 0.3789, 0.25, 0.7692], ["O", "8d", 0.1126, 0.5932, 0.1569], ["O", "8d", 0.1488, 0.057, 0.2666], ["O", "8d", 0.1739, 0.5914, 0.5011]], "relaxed_in": "r²SCAN+rVV10", "starting_structure": "a calculated one from the Materials Project"}, "ground_state": {"method": "r²SCAN+rVV10", "program": "our DFT code", "energy_above_hull_meV_per_atom": 16, "magnetic_order": "none"}, "notes_on_the_results": {"notes": ["Charges from +1 to −1 were calculated, in a supercell of 160 atoms whose images lie 10.1 Å apart. There, at one mean-value k-point, away from Γ, VASP relaxed eleven defect structures with PBEsol, and then, with r²SCAN+rVV10, the best at each charge that the defect held. A relaxation stops, often at its first step in the second functional, once it is predicted to gain under 4 meV more in the first or 8 meV in the second, and that gain is counted. One that runs out of steps may have up to 50 meV left. The size correction (after Kumagai and Oba) uses a static permittivity of 9.3 to 16.3 by axis. Of two sites it is on the one that is lowest at a charge of +1, by 0.91 eV in PBEsol. Its other charges were started only there, and on another site its levels may differ. Of the four sites that B has, only three were calculated.", "VASP then ran HSE06 on four of the defect's structures and on the perfect cell, with the atoms held. Those are the states that were stable in r²SCAN or might become so, and the hybrid hasn't tested any other charge. The valence-band top is the perfect cell's highest level, moved by r²SCAN's step from its k-point to the true top, and the gap of 4.7 eV is HSE06's by our DFT code. These values leave out spin–orbit coupling, which narrows the ground state's gap by 0.42 eV.", "As the Fermi level rises through the gap, the defect's charge goes from +1 to −1. (+1/−1) lies 3.95 eV above the valence-band top and 0.75 eV below the conduction-band bottom. It takes more than one electron at once (negative U), and there the charge 0 lies 0.14 eV higher.", "Counting from the valence-band top, the study from r²SCAN+rVV10's energies, in the same gap, has (+1/0) at 3.70 eV; (0/−1) unsettled at 4.14 eV. That study's energy at a charge of 0 isn't plain r²SCAN's, whose self-interaction tends to spread a carrier. The trapped electron's energy is taken from its orbital, as calculated in the same structure without that carrier.", "At a charge of +1, it has 4 O at 1.61 Å, where B had 4 O at 1.44 to 1.49 Å. At a charge of −1, it has 4 O at 1.59 to 1.65 Å, where B had 4 O at 1.44 to 1.49 Å, and one Bi atom has moved 1.0 Å away from the defect's site.", "With self-interaction taken out, the study in r²SCAN traps an electron 1.00 eV from the conduction-band bottom, at a charge of 0. Methods can differ by half an eV or more on such a carrier, even on one structure.", "It didn't settle on every site, so a lower one may have been missed. At a charge of −1 the extra electrons spread widely from each of the search's usual starting structures that settled in PBEsol, whose conduction band lies too low. So three distorted starting structures were relaxed again at a k-point where that band lies 0.27 eV higher. The lowest structure that kept those electrons localised was relaxed in r²SCAN+rVV10 at the usual k-point, and kept them there too.", "The remaining notes are on the crystal's structure and ground state.", "The ground state's band edges weren't searched for again with spin–orbit coupling, so its gap with that may be too wide."], "on_the_method": {"known_error": "Twenty donors' levels were 0.13 eV from measured ones on average, but the eight deeper than 0.1 eV were 0.3 off and the worst 1.2."}}, "run_times": {"this_property": ["Our DFT code, r²SCAN single point, 2 runs (80 atoms): 17 s (12 k-points) and 36 s (48 k-points) on 16 vCPUs (AMD EPYC).", "Our DFT code, r²SCAN single point with band energies, 3 runs (80 atoms, 12 k-points): from 23 s (bands at 7 k-points) to 51 s (bands at 22 k-points) on 16 vCPUs, summing to 1.7 min.", "Our DFT code, HSE06 single point with band energies (80 atoms, 9 k-points, bands at 5 k-points): 8.7 min on 32 vCPUs (AMD EPYC).", "Our DFT code, r²SCAN single point with band energies (80 atoms, 30 k-points, bands at 4 k-points): 28 s on 16 vCPUs (Intel Xeon Platinum 8375C).", "Our DFT code, r²SCAN DFPT Γ-point phonons, permittivity and Born charges with their ground state (80 atoms, 12 k-points, further k-points of its own for the field's response): 4.8 min on 16 vCPUs (AMD EPYC).", "pydefect, finite-size charge corrections, 22 runs: 2 to 15 s each on 4 vCPUs, summing to 1.8 min.", "Its runs, timed or not, include those on the perfect crystal, and the semilocal search for the defect's structures."]}}